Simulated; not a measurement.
{"formula": "Sc3Ni2Zn3", "space_group": "P-62m", "property": "surface energy and work function", "of": {"face": "(1 1 -2 0)", "terminations": ["Sc, with 2 Ni at 0.57 Å beneath it as cut", "2 Sc, with Zn at 0.16 Å beneath it as cut"]}, "method": {"name": "r²SCAN on a slab", "program": "dft", "known_error": "In our r²SCAN tests, work functions were 0.2 eV too low on average and up to 0.7 (37 faces of 16 crystals), and five elements' mean surface energies within 21% of measurement; compounds' are untested."}, "notes": ["The slab has no spin, so any moment that Ni would take up at the face is left out.", "The surface stress is rough: in our test on one face of a metal, it went from 0.8 to 1.9 N/m with the mesh and the thickness.", "The slab's two sides differ, so its energy and stress are their means, and any pair of numbers is in the order of the terminations.", "The slab is bare and stoichiometric. A learned potential (PET-OMat) chose its cut and starting positions, from which r²SCAN relaxed it, with its middle held. A reconstruction may have been missed, and no other thickness was tried."], "structure": {"cell": {"a": 6.737, "c": 3.35}, "sites": [["Sc", "3f", 0.4157, 0, 0], ["Ni", "2d", "1/3", "2/3", 0.5], ["Zn", "3g", 0.7686, 0, 0.5]], "relaxed_in": "r²SCAN", "starting_structure": "a calculated one from the Alexandria database", "slab": {"atoms": 32, "thickness_A": 13.5, "surface_cell": {"a": 3.35, "b": 11.67, "gamma": 90.0}}}, "values": {"mean_surface_energy_J_per_m2": 1.6, "work_function_eV": [3.87, 3.3], "mean_tensile_surface_stress_averaged_over_directions_N_per_m": 1.4, "outer_atoms_move_out_from_slab_middle_A": [{"Sc": -0.16}, {"Sc": -0.06}]}, "ground_state": {"method": "r²SCAN", "program": "dft", "energy_above_hull_meV_per_atom": 45, "magnetic_order": "none"}, "notes_on_the_results": {"notes": ["The cut breaks 20.5 Sc–Zn (2.95 Å), 10.2 Sc–Ni (2.63 Å), 10.2 Sc–Sc (3.51 Å), 5.1 Ni–Zn (2.66 Å) and 5.1 Zn–Zn (2.70 Å) bonds per nm², for the two new faces together.", "Another cut of this face gives 1.6 J/m², as the mean of its two sides."]}, "run_times": {"this_property": ["The learned potential PET-OMat, first guess at the structure, which DFT may not use (8 atoms): 8 s on 4 vCPUs (Intel Xeon).", "The learned potential PET-OMat, screening and relaxations of candidate slabs, 3 runs (at most 112 atoms): from 72 s (1 face) to 4.1 min (9 faces) on 16 vCPUs (AMD EPYC), summing to 6.7 min.", "r²SCAN relaxation in a fixed cell, 5 runs (cell with vacuum): from 46 s (40 atoms, 25 k-points, 5 steps) to 1.9 min (48 atoms, 33 k-points, 4 steps) on 16 vCPUs, summing to 6.5 min.", "r²SCAN relaxation in a fixed cell (24 atoms, 66 k-points, cell with vacuum, 4 steps): 5 s on one H100 GPU.", "r²SCAN single point, 7 runs: from 48 s (40 atoms, 64 k-points, cell with vacuum) to 2.7 min (48 atoms, 85 k-points, cell with vacuum) on 16 vCPUs, summing to 9.7 min.", "r²SCAN single point, 3 runs (8 atoms): from 62 s (1,700 k-points) to 2.3 min (1,836 k-points) on 4 vCPUs (Intel Xeon), summing to 5.2 min.", "Together these used 6.5 vCPU-hours and 5 s of an H100.", "These runs were for 6 cuts of its faces together."]}}